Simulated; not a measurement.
{"title": "Infrared bands before and after a step. Ligand exchange on a hydrogen-ended face, on 4H-SiC(0001), with one H on each top Si atom: Hf(NMe₂)₄ binds at Si–H and loses NMe₂ as HNMe₂", "sort": "ligand exchange on a hydrogen-ended face", "process": "Steps of this sort occur in a precursor's half-cycle of atomic layer deposition. These molecules and this surface are one of many combinations that were calculated for comparison, and need not be a working process.", "equation": "Si–H* + Hf(NMe₂)₄ → Si–Hf(NMe₂)₃* + HNMe₂", "notation": "A star marks what is bound to the surface. NMe₂ is dimethylamido.", "surface": "4H-SiC(0001), with one H on each top Si atom", "molecules": ["Hf(NMe₂)₄, tetrakis(dimethylamido)hafnium (TDMAH)", "HNMe₂, dimethylamine"], "series": [{"series": "on several surfaces: Hf(NMe₂)₄ binds at X–H and loses NMe₂ as HNMe₂", "what_changes": "the surface", "here": "4H-SiC(0001), with one H on each top Si atom"}, {"series": "on 4H-SiC(0001), with one H on each top Si atom: M(NMe₂)₄ binds at Si–H and loses NMe₂ as HNMe₂", "what_changes": "the central atom M", "here": "Hf"}, {"series": "on 4H-SiC(0001), with one H on each top Si atom: HfL₄ binds at Si–H and loses L as HL", "what_changes": "the ligand L", "here": "NMe₂"}], "method": {"structures": "The slab was cut from the bulk crystal, with 4 bilayers and an H-capped back. The lowest bilayer and its H are held. The cell has r²SCAN+rVV10's own lattice constants. It ends on a hexagonally stacked bilayer, which is one of this polytype's two sorts of terrace. A learned potential (or in a few steps a rule) proposed the step's product, and r²SCAN+rVV10 in our DFT code relaxed it and the surface before the step. Lower forms may exist. The periodic cell is 10.65 by 10.65 Å at 120°, with about 10 Å of vacuum along z. For this record each method relaxed all but the 36 held atoms again, in that same cell, by our quasi-Newton optimiser on VASP's forces, to 0.015 eV/Å unless a doubt says otherwise.", "dft": "Plane-wave PAW DFT in VASP 6.6.1, with a cutoff of 520 eV, the Γ point alone, Gaussian smearing of 0.01 eV, a dipole correction, and no spin unless a note says so. A value is r²SCAN+rVV10's unless it names another method.", "vibrations": "Each method's force constants are from central differences of its forces, at ±0.03 Å, or ±0.015 Å for an H on C, N, O, F or another H. Only the atoms whose positions are listed move: the added and the reacting groups, some other groups whose bond to H the step stretches, shortens or turns, and some of the atoms that hold them. The others are held in place, and atoms that a translation of the slab relates share their constants.", "bands": "A band gathers nearby modes with one assignment, and gives their summed intensity and their mean wavenumber, weighted by the intensities of r²SCAN+rVV10's modes. Another method's modes, and those with every moving H replaced by D, are matched by overlap, and left out where that is poor. Modes under 300 cm⁻¹ aren't given, nor the slab's own, nor most that are dark because like groups move out of phase. A band's coupling is the kinetic energy that the held neighbours would have as free masses, as a share of its own. It's stated from 4%, where the band is less sure, and the band is left out from 8%, or from 30% for a ligand's own motion. Some that are given still lie among the slab's own phonons, and would mix with them.", "assignments": "Our code makes the assignments, by each bond's share of the potential energy and the bends' kinetic energies. Shares are rough for bends, and for bonds in a ring or a bridge, so a name with a share under half is unsure too. “On” lists a group's bonded neighbours, and a dash says nothing of a bond's order. Symmetric and antisymmetric compare a bridge's bonds to like atoms, and otherwise the like bonds of the atom that is named first. A skeletal bend changes the directions of the named atom's bonds to heavy atoms. Its share is scaled down above 1100 cm⁻¹, where such motion is mostly recoil. A force constant is the Cartesian one between the bond's two atoms, along the bond, and not a valence one.", "intensities": "An intensity is the usual double-harmonic one, per mole of cells, for only the named directions of the field. The normal one is from the slope of the whole cell's dipole, so it includes the slab's screening, and is that for a field in the vacuum. That slope is found from the forces in fields of ±0.1 V/Å. The in-plane one sums both directions, from PBEsol's Born charges by perturbation theory, with no dipole correction. These are rough on so few k-points, and what their sum misses zero by is taken off the slab's own heavy atoms. ", "anharmonicity": "“With anharmonicity” is an estimate for stretches of H, which takes each bond as a Morse oscillator whose exponent is from DFT's forces at ±0.06 Å, with one exponent for all of a carbon's H. It's rough for hydrogen-bonded groups."}, "known_errors": ["Against 31 measured bands of groups on semiconductors, r²SCAN+rVV10's wavenumbers (with anharmonicity for stretches of H, and otherwise harmonic) are a median 0.6% off, or 12 cm⁻¹, with 12 too high. 30 are within 6%, and the worst is 7% off. Of 23 differences of 20 cm⁻¹ or more between like bands, 23 have the right sign, and their median error is 30%. That passed our marks, which were a median of 2.5%, nine in ten within 6%, four signs in five, and differences to 50%.", "Intensities weren't checked on surfaces. In 21 measured bands of 8 small gases, r²SCAN+rVV10's are a median 18% off, and lie between 0.7 and 1.6 times the measured ones, which are themselves unsure by 10 to 20%.", "On 10 structures, letting one more shell of atoms move moved the bands above 1200 cm⁻¹ by a median of under 0.1% (at most 0.9%), and moved or split the lower ones by a median 0.7% (at most 7.4%). The former's intensities of over 10 km/mol changed by a median of under 1% (at most 87%).", "On 10 structures, a cutoff of 800 eV with finer grids (or on a metal a finer k-mesh and semicore shells) moved the bands above 1200 cm⁻¹ by a median 0.4% (at most 0.9%), and moved or split the lower ones by a median 0.2% (at most 2.1%). The former's intensities of over 10 km/mol changed by a median 3% (at most 25%).", "Wavenumbers are unscaled, and are for this one structure at rest, with its periodic images moving in phase. Overtones, Fermi resonances, line widths, temperature, other conformers and sites, and coupling to groups that are held are all left out."], "before_the_step": {"moving_atoms": "Si₅H₅", "modes_given": "15 of 30", "bands": [{"assignment": "Si–H stretch of SiH on three C", "at": "Si85 Si87 Si91 Si93 Si95", "modes": 5, "harmonic_per_cm": {"r²SCAN+rVV10": 2185, "rev-vdW-DF2": 2116, "PBEsol": 2117}, "range_per_cm": [2174, 2186], "with_anharmonicity_per_cm": 2110, "harmonic_with_D_per_cm": 1572, "in_plane_intensity_km_per_mol": {"PBEsol": 0.0}, "bond_Å": {"r²SCAN+rVV10": 1.49, "rev-vdW-DF2": 1.502, "PBEsol": 1.505}, "force_constant_eV_per_Å2": 15.8}, {"assignment": "bend of SiH on three C", "at": "Si85 Si87 Si91 Si93 Si95", "modes": 10, "harmonic_per_cm": {"r²SCAN+rVV10": 783, "rev-vdW-DF2": 756, "PBEsol": 733}, "range_per_cm": [775, 808], "harmonic_with_D_per_cm": 582, "normal_intensity_km_per_mol": {"r²SCAN+rVV10": 0.0, "rev-vdW-DF2": 0.0, "PBEsol": 0.0}}], "agreement": "rev-vdW-DF2's wavenumbers lie a mean 3.3% below r²SCAN+rVV10's. PBEsol's wavenumbers lie a mean 4.7% below r²SCAN+rVV10's.", "positions_Å": "Si85 -2.66 4.61 14.02; Si87 -5.33 9.22 14.02; Si91 -7.99 4.61 14.02; Si93 -10.65 9.22 14.02; Si95 -5.33 6.15 14.02; H109 -2.66 4.61 15.51; H111 -5.33 9.22 15.51; H115 -7.99 4.61 15.51; H117 -10.65 9.22 15.51; H119 -5.33 6.15 15.51"}, "after_the_step": {"moving_atoms": "HfSi₅C₆H₂₂N₃", "modes_given": "75 of 111", "bands": [{"assignment": "antisymmetric C–H stretch of CH₃ on N", "at": "C131 C140 C149", "modes": 3, "harmonic_per_cm": {"r²SCAN+rVV10": 3112, "rev-vdW-DF2": 3035, "PBEsol": 3033}, "range_per_cm": [3110, 3115], "with_anharmonicity_per_cm": 2983, "harmonic_with_D_per_cm": 2300, "normal_intensity_km_per_mol": {"r²SCAN+rVV10": 0.1, "rev-vdW-DF2": 0.1, "PBEsol": 0.3}, "in_plane_intensity_km_per_mol": {"PBEsol": 30}, "bond_Å": {"r²SCAN+rVV10": 1.091, "rev-vdW-DF2": 1.099, "PBEsol": 1.102}, "force_constant_eV_per_Å2": 30.1}, {"assignment": "antisymmetric C–H stretch of CH₃ on N", "at": "C133 C142 C151", "modes": 3, "harmonic_per_cm": {"r²SCAN+rVV10": 3070, "rev-vdW-DF2": 2992, "PBEsol": 2975}, "with_anharmonicity_per_cm": 2935, "harmonic_with_D_per_cm": 2271, "normal_intensity_km_per_mol": {"r²SCAN+rVV10": 5.3, "rev-vdW-DF2": 3.6, "PBEsol": 3.5}, "in_plane_intensity_km_per_mol": {"PBEsol": 48}, "bond_Å": {"r²SCAN+rVV10": 1.094, "rev-vdW-DF2": 1.102, "PBEsol": 1.107}, "force_constant_eV_per_Å2": 29.2}, {"assignment": "antisymmetric C–H stretch of CH₃ on N", "at": "C131 C133 C140 C142 C149 C151", "modes": 6, "harmonic_per_cm": {"r²SCAN+rVV10": 2986, "rev-vdW-DF2": 2901, "PBEsol": 2915}, "range_per_cm": [2983, 2992], "with_anharmonicity_per_cm": 2854, "harmonic_with_D_per_cm": 2211, "normal_intensity_km_per_mol": {"r²SCAN+rVV10": 130, "rev-vdW-DF2": 120, "PBEsol": 98}, "in_plane_intensity_km_per_mol": {"PBEsol": 55}, "bond_Å": {"r²SCAN+rVV10": 1.101, "rev-vdW-DF2": 1.11, "PBEsol": 1.112}, "force_constant_eV_per_Å2": 27.5}, {"assignment": "symmetric C–H stretch of CH₃ on N", "at": "C131 C133 C140 C142 C149 C151", "modes": 6, "harmonic_per_cm": {"r²SCAN+rVV10": 2941, "rev-vdW-DF2": 2863, "PBEsol": 2870}, "range_per_cm": [2938, 2946], "by_field_per_cm": {"normal": 2946, "in_plane": 2940}, "with_anharmonicity_per_cm": 2809, "harmonic_with_D_per_cm": 2113, "normal_intensity_km_per_mol": {"r²SCAN+rVV10": 42, "rev-vdW-DF2": 45, "PBEsol": 46}, "in_plane_intensity_km_per_mol": {"PBEsol": 670}, "bond_Å": {"r²SCAN+rVV10": 1.101, "rev-vdW-DF2": 1.109, "PBEsol": 1.111}, "force_constant_eV_per_Å2": 27.6}, {"assignment": "Si–H stretch of SiH on three C", "at": "Si85 Si87 Si91 Si93", "modes": 4, "harmonic_per_cm": {"r²SCAN+rVV10": 2148, "rev-vdW-DF2": 2084, "PBEsol": 2077}, "range_per_cm": [2136, 2150], "by_field_per_cm": {"normal": 2150, "in_plane": 2145}, "with_anharmonicity_per_cm": 2072, "harmonic_with_D_per_cm": 1543, "bond_Å": {"r²SCAN+rVV10": 1.496, "rev-vdW-DF2": 1.508, "PBEsol": 1.511}, "force_constant_eV_per_Å2": 14.9}, {"assignment": "antisymmetric deformation of CH₃ on N", "at": "C131 C133 C140 C142 C149 C151", "mixed_with": "umbrella of CH₃ on N (6%)", "modes": 12, "harmonic_per_cm": {"r²SCAN+rVV10": 1475, "rev-vdW-DF2": 1432, "PBEsol": 1410}, "range_per_cm": [1455, 1508], "by_field_per_cm": {"normal": 1469, "in_plane": 1478}, "harmonic_with_D_per_cm": 1061, "normal_intensity_km_per_mol": {"r²SCAN+rVV10": 20, "rev-vdW-DF2": 18, "PBEsol": 19}, "in_plane_intensity_km_per_mol": {"PBEsol": 50}}, {"assignment": "umbrella of CH₃ on N", "at": "C131 C133 C140 C142 C149 C151", "mixed_with": "antisymmetric deformation of CH₃ on N (10%)", "modes": 6, "harmonic_per_cm": {"r²SCAN+rVV10": 1443, "rev-vdW-DF2": 1403, "PBEsol": 1374}, "range_per_cm": [1416, 1454], "harmonic_with_D_per_cm": 1101, "normal_intensity_km_per_mol": {"r²SCAN+rVV10": 0.2, "rev-vdW-DF2": 0.0, "PBEsol": 5.4}, "in_plane_intensity_km_per_mol": {"PBEsol": 23}}, {"assignment": "rock of CH₃ on N", "at": "C131 C133 C140 C142 C149 C151", "share_percent": 66, "mixed_with": "antisymmetric deformation of CH₃ on N (17%)", "modes": 3, "harmonic_per_cm": {"r²SCAN+rVV10": 1273, "rev-vdW-DF2": 1234, "PBEsol": 1231}, "range_per_cm": [1273, 1277], "normal_intensity_km_per_mol": {"r²SCAN+rVV10": 5.7, "rev-vdW-DF2": 5.3, "PBEsol": 7.0}, "in_plane_intensity_km_per_mol": {"PBEsol": 150}}, {"assignment": "antisymmetric N–C stretch of CH₃ on N", "at": "C131 C133 C140 C142 C149 C151", "share_percent": 62, "mixed_with": "rock of CH₃ on N (20%)", "modes": 2, "harmonic_per_cm": {"r²SCAN+rVV10": 1158, "rev-vdW-DF2": 1130, "PBEsol": 1167}, "normal_intensity_km_per_mol": {"r²SCAN+rVV10": 0.0, "rev-vdW-DF2": 0.0, "PBEsol": 0.0}, "in_plane_intensity_km_per_mol": {"PBEsol": 140}, "bond_Å": {"r²SCAN+rVV10": 1.452, "rev-vdW-DF2": 1.458, "PBEsol": 1.446}, "force_constant_eV_per_Å2": 19.7}, {"assignment": "rock of CH₃ on N", "at": "C131 C133 C140 C142 C149 C151", "share_percent": 56, "mixed_with": "antisymmetric N–C stretch of CH₃ on N (26%)", "modes": 4, "harmonic_per_cm": {"r²SCAN+rVV10": 1141, "rev-vdW-DF2": 1109, "PBEsol": 1107}, "range_per_cm": [1139, 1153], "harmonic_with_D_per_cm": 947, "normal_intensity_km_per_mol": {"r²SCAN+rVV10": 8.8, "rev-vdW-DF2": 8.0, "PBEsol": 8.7}, "in_plane_intensity_km_per_mol": {"PBEsol": 3.4}}, {"assignment": "rock of CH₃ on N", "at": "C131 C133 C140 C142 C149 C151", "mixed_with": "antisymmetric N–C stretch of CH₃ on N (13%)", "modes": 6, "harmonic_per_cm": {"r²SCAN+rVV10": 1073, "rev-vdW-DF2": 1041, "PBEsol": 1035}, "range_per_cm": [1070, 1094], "harmonic_with_D_per_cm": 828, "normal_intensity_km_per_mol": {"r²SCAN+rVV10": 1.1, "rev-vdW-DF2": 0.8, "PBEsol": 0.3}, "in_plane_intensity_km_per_mol": {"PBEsol": 17}}, {"assignment": "symmetric N–C stretch of CH₃ on N", "at": "C131 C133 C140 C142 C149 C151", "share_percent": 73, "mixed_with": "rock of CH₃ on N (16%)", "modes": 3, "harmonic_per_cm": {"r²SCAN+rVV10": 964, "rev-vdW-DF2": 939, "PBEsol": 960}, "range_per_cm": [963, 985], "by_field_per_cm": {"normal": 985, "in_plane": 963}, "bond_Å": {"r²SCAN+rVV10": 1.453, "rev-vdW-DF2": 1.458, "PBEsol": 1.447}, "force_constant_eV_per_Å2": 19.6}, {"assignment": "bend of SiH on three C", "at": "Si85 Si87 Si91 Si93", "coupling_percent": 4, "modes": 8, "harmonic_per_cm": {"r²SCAN+rVV10": 781, "rev-vdW-DF2": 753, "PBEsol": 729}, "range_per_cm": [770, 802], "harmonic_with_D_per_cm": 588, "normal_intensity_km_per_mol": {"r²SCAN+rVV10": 1.4, "rev-vdW-DF2": 1.4, "PBEsol": 1.0}}, {"assignment": "symmetric Hf–N stretch of N on two C and Hf", "at": "N141 N150", "share_percent": 38, "mixed_with": "rock of CH₃ on N (28%); symmetric N–C stretch of CH₃ on N (18%)", "modes": 1, "harmonic_per_cm": {"r²SCAN+rVV10": 552, "rev-vdW-DF2": 535, "PBEsol": 529}, "harmonic_with_D_per_cm": 484, "normal_intensity_km_per_mol": {"r²SCAN+rVV10": 1.3, "rev-vdW-DF2": 1.0, "PBEsol": 1.3}, "bond_Å": {"r²SCAN+rVV10": 2.02, "rev-vdW-DF2": 2.031, "PBEsol": 2.016}, "force_constant_eV_per_Å2": 18.8}, {"assignment": "antisymmetric Hf–N stretch of N on two C and Hf", "at": "N132 N141 N150", "share_percent": 43, "mixed_with": "rock of CH₃ on N (37%); symmetric N–C stretch of CH₃ on N (16%)", "modes": 2, "harmonic_per_cm": {"r²SCAN+rVV10": 549, "rev-vdW-DF2": 533, "PBEsol": 530}, "harmonic_with_D_per_cm": 483, "normal_intensity_km_per_mol": {"r²SCAN+rVV10": 0.2, "rev-vdW-DF2": 0.0, "PBEsol": 0.2}, "bond_Å": {"r²SCAN+rVV10": 2.02, "rev-vdW-DF2": 2.03, "PBEsol": 2.016}, "force_constant_eV_per_Å2": 18.8}, {"assignment": "torsion of CH₃ on N", "at": "C131 C133 C140 C142 C149 C151", "share_percent": 52, "mixed_with": "skeletal bend at Hf on three N and Si (21%); rock of CH₃ on N (13%)", "modes": 4, "harmonic_per_cm": {"r²SCAN+rVV10": 354, "rev-vdW-DF2": 342, "PBEsol": 330}, "range_per_cm": [334, 361], "by_field_per_cm": {"normal": 350, "in_plane": 360}}, {"assignment": "skeletal bend at N on two C and Hf", "at": "N132 N141 N150", "share_percent": 28, "mixed_with": "skeletal bend at Hf on three N and Si (23%); torsion of CH₃ on N (19%)", "coupling_percent": 5, "modes": 2, "harmonic_per_cm": {"r²SCAN+rVV10": 301, "rev-vdW-DF2": 295, "PBEsol": 285}, "harmonic_with_D_per_cm": 266, "normal_intensity_km_per_mol": {"r²SCAN+rVV10": 0.0, "rev-vdW-DF2": 0.0, "PBEsol": 0.0}}], "agreement": "rev-vdW-DF2's wavenumbers lie a mean 2.8% below r²SCAN+rVV10's, and it agrees on the order of 20 of 20 pairs of bands 20 to 200 cm⁻¹ apart. PBEsol's wavenumbers lie a mean 3.5% below r²SCAN+rVV10's, and it agrees on the order of 20 of 20 pairs of bands 20 to 200 cm⁻¹ apart.", "positions_Å": "Si85 -2.67 4.61 14.01; Si87 -5.32 9.22 14.01; Si91 -7.98 4.62 14.01; Si93 0.00 9.23 14.01; Si95 -5.32 6.15 14.21; H109 -2.67 4.58 15.50; H111 -5.29 9.23 15.50; H115 -8.01 4.64 15.50; H117 0.00 9.23 15.51; Hf121 -5.32 6.16 17.12; C131 -4.06 3.56 18.35; N132 -5.21 4.26 17.80; C133 -6.37 3.38 17.82; H134 -3.78 2.70 17.73; H135 -3.19 4.22 18.43; H136 -4.28 3.18 19.36; H137 -7.21 3.81 17.26; H138 -6.70 3.18 18.85; H139 -6.14 2.42 17.34; C140 -3.70 8.52 18.40; N141 -3.73 7.20 17.81; C142 -2.39 6.63 17.81; H143 -4.70 8.94 18.50; H144 -3.10 9.21 17.78; H145 -3.24 8.50 19.40; H146 -2.03 6.43 18.83; H147 -2.34 5.70 17.23; H148 -1.67 7.32 17.34; C149 -8.20 6.38 18.35; N150 -7.02 7.01 17.80; C151 -7.18 8.46 17.82; H152 -8.07 5.30 18.43; H153 -8.42 6.76 19.36; H154 -9.08 6.58 17.72; H155 -7.20 8.84 18.85; H156 -6.38 8.96 17.27; H157 -8.12 8.75 17.33"}, "difference_spectrum": {"about": "r²SCAN+rVV10's harmonic spectrum of the moving groups alone, after the step less before, for a field along the normal, with Gaussian lines 20 cm⁻¹ wide at half height. These are its largest peaks above 1030 cm⁻¹ that come from the bands given, each as the km/mol of one line of the same height. A band that only shifts makes a loss beside a gain, though one of the two can be too low or too weak to be listed. Gases aren't included. Nor are any groups that were held, whose intensities can change by as much or more, as an adsorbate screens or turns them.", "peaks": [{"per_cm": 3070, "gain": 5.3, "mostly": "antisymmetric C–H stretch of CH₃ on N"}, {"per_cm": 2986, "gain": 130, "mostly": "antisymmetric C–H stretch of CH₃ on N"}, {"per_cm": 2946, "gain": 42, "mostly": "symmetric C–H stretch of CH₃ on N"}, {"per_cm": 2186, "mostly": "Si–H stretch of SiH on three C"}, {"per_cm": 2150, "mostly": "Si–H stretch of SiH on three C"}, {"per_cm": 1507, "gain": 1.3, "mostly": "antisymmetric deformation of CH₃ on N"}, {"per_cm": 1466, "gain": 18, "mostly": "antisymmetric deformation of CH₃ on N"}, {"per_cm": 1277, "gain": 5.7, "mostly": "rock of CH₃ on N"}, {"per_cm": 1139, "gain": 8.7, "mostly": "rock of CH₃ on N"}, {"per_cm": 1071, "gain": 1.1, "mostly": "rock of CH₃ on N"}], "held_groups": "By PBEsol's forces in fields of ±0.1 V/Å, and with each bond as a local mode, the held bonds' stretches' summed normal intensity goes from 87 to 62 km/mol for 7 Si–H."}, "run_times": ["r²SCAN+rVV10 relaxation in VASP, after a rough warm-up in PBEsol (120 atoms): 698 s on 16 vCPUs (AMD EPYC).", "r²SCAN+rVV10 force constants and dipole derivatives by finite differences in VASP, after a rough warm-up in PBEsol (120 atoms): 2,609 s on 16 vCPUs (AMD EPYC).", "r²SCAN+rVV10 forces in two fields along the normal in VASP, after a rough warm-up in PBEsol (120 atoms): 795 s on 16 vCPUs (Intel Xeon).", "rev-vdW-DF2 relaxation in VASP, after a rough warm-up in PBEsol, 2 runs (120 to 147 atoms): 415 to 1,311 s each on 16 vCPUs (AMD EPYC).", "rev-vdW-DF2 force constants and dipole derivatives by finite differences in VASP, after a rough warm-up in PBEsol, 7 runs (120 to 147 atoms): 1,324 to 8,350 s each on 16 vCPUs (AMD EPYC, Intel Xeon).", "rev-vdW-DF2 forces in two fields along the normal in VASP, after a rough warm-up in PBEsol, 2 runs (120 to 147 atoms): 404 to 679 s each on 16 vCPUs (AMD EPYC).", "PBEsol relaxation in VASP, after a rough warm-up in PBEsol, 2 runs (120 to 147 atoms): 147 to 1,175 s each on 16 vCPUs (AMD EPYC).", "PBEsol force constants and dipole derivatives by finite differences in VASP, after a rough warm-up in PBEsol, 7 runs (120 to 147 atoms): 800 to 5,571 s each on 16 vCPUs (AMD EPYC).", "PBEsol Born charges by perturbation theory in VASP, after a rough warm-up in PBEsol, 2 runs (120 to 147 atoms): 1,477 to 14,715 s each on 16 vCPUs (AMD EPYC).", "PBEsol forces in two fields along the normal in VASP, after a rough warm-up in PBEsol, 2 runs (120 to 147 atoms): 245 to 360 s each on 16 vCPUs (AMD EPYC).", "r²SCAN+rVV10 relaxation in VASP, after a rough warm-up in PBEsol (147 atoms): 476 s on 32 vCPUs (AMD EPYC).", "r²SCAN+rVV10 force constants and dipole derivatives by finite differences in VASP, after a rough warm-up in PBEsol, 6 runs (147 atoms): 3,819 to 10,528 s each on 32 vCPUs (AMD EPYC).", "r²SCAN+rVV10 forces in two fields along the normal in VASP, after a rough warm-up in PBEsol (147 atoms): 529 s on 32 vCPUs (Intel Xeon)."]}